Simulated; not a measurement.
{"formula": "CaMgSi2O6", "space_group": "C2/c", "property": "relaxed structure and ground state", "method": {"name": "vdW-DF2", "program": "VASP 6.6.1", "in_general": "The crystal is relaxed with density functional theory in VASP, a plane-wave PAW code, using vdW-DF2, a nonlocal van der Waals functional, with spin. DFT starts from a learned potential's guess (PET-MAD or PET-OMat) where that lies near the starting structure, and from the starting structure too where the guess goes far. A few collinear magnetic orders are tried wherever a moment survives, and the relaxation keeps the starting symmetry unless such an order lowers it. All this is at 0 K, for perfectly ordered crystals, without zero-point energy, spin–orbit coupling or a Hubbard U. VASP gives the energies, forces and stresses, and our own optimiser moves the atoms and the cell, with the stress corrected for the finite cutoff."}, "structure": {"cell": {"a": 9.944, "b": 9.056, "c": 5.36, "beta": 105.93}, "sites": [["Ca", "4e", 0, 0.199, 0.25], ["Mg", "4e", 0, 0.5928, 0.25], ["Si", "8f", 0.2139, 0.0935, 0.7698], ["O", "8f", 0.1162, 0.4119, 0.1419], ["O", "8f", 0.1374, 0.2488, 0.6789], ["O", "8f", 0.15, 0.0181, 0.0041]], "relaxed_in": "vdW-DF2", "starting_structure": "a measured one from the Crystallography Open Database", "before_relaxation": {"space_group": "C2/c", "cell": {"a": 9.74, "b": 8.917, "c": 5.25, "beta": 105.87}, "sites": [["Ca", "4e", 0, 0.1985, 0.25], ["Mg", "4e", 0, 0.5919, 0.25], ["Si", "8f", 0.2138, 0.0932, 0.7706], ["O", "8f", 0.1155, 0.4131, 0.1419], ["O", "8f", 0.1391, 0.2502, 0.6822], ["O", "8f", 0.1493, 0.0174, 0.0046]]}}, "values": {"volume_Å3_per_atom": 11.6, "density_g_per_cm3": 3.1, "formation_energy_eV_per_atom": -3.184, "band_gap_eV": 4.93, "least_direct_gap_eV": 4.93, "magnetic_order": "none"}, "measured": ["Measured at an unlisted temperature: a = 9.740 Å, b = 8.917 Å, c = 5.250 Å and β = 105.87° (Thompson and Downs, American Mineralogist, 2007; COD 1000007). The relaxed volume is 5.8% larger. In the measured cell, the relaxed fractional coordinates put every atom within 0.03 Å of its measured place."], "notes_on_the_results": {"notes": ["Relaxed CaMgSi₂O₆: space group C2/c, 20 atoms in the primitive cell, 11.60 Å³ per atom, 3.10 g/cm³", "Neighbours: Ca has 8 O at 2.37 to 2.78 Å. Mg has 6 O (2 at 2.09, 2 at 2.10 and 2 at 2.17 Å) [MgO₆ octahedron, angles 82 to 94°]. Si has 4 O at 1.61 to 1.72 Å [SiO₄ tetrahedron, angles 103 to 119°]. O1 has 1 Si at 1.63 Å, 2 Mg at 2.10 and 2.17 Å and 1 Ca at 2.40 Å. O2 has 1 Si at 1.61 Å, 1 Mg at 2.09 Å and 1 Ca at 2.37 Å. O3 has 2 Si at 1.70 and 1.72 Å (136° apart) and 2 Ca at 2.61 and 2.78 Å. The shortest Ca–Si distance is 3.15 Å, Mg–Mg 3.16 Å, Si–Si 3.17 Å, Mg–Si 3.27 Å and Ca–Mg 3.28 Å.", "Formation energy: −3.184 eV per atom, from fcc Ca (space group Fm-3m), hcp Mg (space group P6_3/mmc), Si (space group Fd-3m) and O₂ molecules.", "Magnetism: no moments survive from a start with parallel spins.", "Band gap (vdW-DF2): 4.93 eV, direct, at Γ."]}, "run_times": {"this_calculation": ["VASP, vdW-DF2 single point, 2 runs (20 atoms): 53 s (24 k-points, spin-polarised, light settings) and 98 s (90 k-points) on 32 vCPUs.", "The learned potential PET-OMat, finite-difference Hessian to precondition DFT's relaxation (20 atoms): 15 s on 4 vCPUs (AMD EPYC).", "VASP, vdW-DF2 relaxation (20 atoms, 24 k-points, 4 steps): 1.9 min on 32 vCPUs (Intel Xeon).", "VASP, vdW-DF2 single point with band energies (20 atoms, 45 k-points, bands at 101 k-points): 2.4 min on 32 vCPUs (AMD EPYC).", "Together these used 3.6 vCPU-hours."]}}